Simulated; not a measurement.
{"formula": "Ba2Rh2SnSi", "space_group": "P4mm", "property": "band gap", "method": {"name": "HSE06, without phonons or spin–orbit coupling", "program": "dft", "known_error": "In our tests HSE06 closed several narrow gaps, of up to 0.3 eV, and an optical one of 0.75 eV. A zero can also be false where the real crystal has a lower symmetry."}, "notes": ["The remaining notes are on the crystal's structure and ground state.", "r²SCAN+rVV10 can give a metal moments that are too large, or that the real one lacks, and can choose the wrong order."], "caution": "The crystal's structure or ground state is in some doubt; see the notes after the results.", "values": {"band_gap_eV": 0.0}, "structure": {"cell": {"a": 4.241, "c": 9.832}, "sites": [["Ba", "1a", 0, 0, 0], ["Ba", "1b", 0.5, 0.5, 0.4], ["Rh", "2c", 0.5, 0, 0.7249], ["Sn", "1a", 0, 0, 0.5678], ["Si", "1b", 0.5, 0.5, 0.8297]], "relaxed_in": "r²SCAN+rVV10", "starting_structure": "a calculated one from the Open Quantum Materials Database"}, "ground_state": {"method": "r²SCAN+rVV10", "program": "dft", "energy_above_hull_meV_per_atom": 78, "band_gap_eV": 0.0, "band_gap_with_spin_orbit_eV": 0.0, "magnetic_order": "ferromagnetic", "kind_of_order_is_decided_in_this_method": false}, "notes_on_the_results": {"notes": ["Neither spin has a gap at the Fermi level in HSE06.", "The remaining notes are on the crystal's structure and ground state.", "The magnetic order is undecided, since a rougher run with opposed spins, which are slight within the atomic spheres, ended near or below parallel spins and wasn't followed up."]}, "run_times": {"this_property": ["HSE06 single point with band energies (6 atoms, 147 k-points, bands at 6 k-points, spin-polarised): 55 s on 16 vCPUs (AMD EPYC)."]}}